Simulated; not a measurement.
{"material": "amorphous SiO₂/largely crystalline HfO₂ with an oxide layer of 50% Tm and 50% Y", "family": "dipole layers between amorphous silica and largely crystalline hafnia", "design": {"dopant": "Y", "codopant": "Tm", "share": 50}, "added_cations_1e14_per_cm2": {"Tm": 3.63, "Y": 3.63}, "method": "Learned potentials made this structure. NEP89 quenched the two films, and PET-MAD relaxed them, and then, with every mass set to 25 u, melted the middle of the stack at 5000 K, held it at 3200 K for 4.5 ps, cooled it to 1400 K in 9 ps and then to 100 K, and relaxed it. r²SCAN in our DFT code at 500 eV (PAW, Γ point, dipole correction) then relaxed it for up to 12 steps, towards 0.12 eV/Å. Atoms tagged 0 stayed where the potentials put them, and those tagged 2 moved as one body. The undoped stacks' and crystalline oxides' values were calculated beforehand in our DFT code, with the same PAW files. A threshold shift is the vacuum step of a blank, which is the same stack with a layer of HfO₂, less this stack's. The learned potential is poor for open 4f shells, so it melted Lu in place of Tm, and only the DFT relaxation tells the two apart. There Tm is trivalent, with its 4f electrons held in the core, so their levels are left out of the gap.", "check_against_measurements": "This method missed its check: for six elements, differences between mean shifts were 0.32 V off, where 0.25 was allowed and predicting no change gives 0.44. That supports a large change's direction, and not its size. The other quantities are unchecked. No measured shift was compared for Tm. Measured with Y alone, in other stacks: −0.14 V for 0.1 nm of its oxide, and −0.22 V for 0.7 nm (Zheng et al., IEEE Transactions on Electron Devices, 2022).", "limits": "There is no silicon channel, gate metal or fixed charge, and the layer was put at the interface by hand. The potentials have no explicit long-range electrostatics. PET-MAD's energies favour large dipoles more than r²SCAN's do, so it probably exaggerates differences between layers. The slab's free faces can set its gap. The melt's height is fixed by an assumed volume for each oxide, which the added thickness mostly repeats.", "note": "This is one small glass. Its step scatters from glass to glass by 0.6 to 1.2 V, depending on the layer, so only the mean of many is a prediction. A state's shares are as our DFT code divides it among the atoms, and another division would give other shares.", "caution": "Some of these results are doubtful; see the notes after them.", "zero_of_the_shifts": "The blank only adds HfO₂ to HfO₂, which should shift nothing, yet its vacuum step lies 0.26 ± 0.05 V from that of the stack with no layer, for an unknown cause. So the zero of these shifts is unsure by about that much, and those from the blank were mostly more negative than the measured ones.", "threshold_shift_of_all_cells_V": {"mean": -0.305, "standard_error": 0.077, "cells": 127, "mean_from_the_stack_with_no_layer": -0.043}, "r2SCAN": {"vacuum_step_hafnia_less_silica_eV": -0.946, "slab_gap_eV": 4.216, "highest_filled_state_shares": {"Si": 0.0, "O": 0.95, "Hf": 0.05, "Y": 0.0, "Tm": 0.0}, "lowest_empty_state_shares": {"Si": 0.01, "O": 0.48, "Hf": 0.36, "Y": 0.1, "Tm": 0.05}, "threshold_shift_V": -0.301, "largest_force_left_eV_per_angstrom": 0.305, "dopants": {"Tm": {"effective_coordination_number": 5.59, "oxygen_bond_angstrom": 2.235, "share_of_its_oxygens_on_Si": 0.26, "share_of_its_oxygens_on_Hf": 0.74}, "Y": {"effective_coordination_number": 4.92, "oxygen_bond_angstrom": 2.281, "share_of_its_oxygens_on_Si": 0.61, "share_of_its_oxygens_on_Hf": 0.44}}, "Si_O_Si_bridges": 42, "oxygens_on_one_Si": 12, "O_O_bonds": 0}, "structure_from_the_learned_potentials": {"cell_angstrom": [10.5, 10.5, 29.0], "elements": "Si O O O O O O Si O Si O O Si O Si Si O O O O O O O Si O Si Si Si O Si O O Si O Si O O O Si Si O O O O O O Si Si O O O O O O Si Si O O O O O Si Si O O O O Si O Si O Si Hf O O Hf O O Hf Hf Hf O O Hf O O Hf O O O O O O Hf Hf O O Hf O O O O O O O O Hf O O Hf O O Hf Hf O O Hf O O O O O O Hf O Hf O O O Hf O O O Hf Hf Hf Hf O O O O O Hf Hf Y Y O Y O Tm O O O Y O O Tm O Tm Tm O O O O", "tags": "11101010101011101001100101010110001111101001011000011100110100110100000121111222111222112121221211121112111222122122121122212111121221212121222211111111111111111111", "positions_angstrom": [[8.178, 3.605, 11.911], [3.968, 9.885, 10.307], [3.63, 5.475, 12.755], [4.388, 4.452, 6.158], [1.921, 10.062, 11.824], [7.135, 4.186, 6.091], [0.973, 3.706, 11.982], [8.097, 5.47, 6.467], [8.91, 2.247, 12.22], [2.338, 1.19, 5.903], [5.947, 1.244, 9.892], [5.652, 2.505, 7.536], [5.83, 6.293, 9.172], [7.307, 6.33, 9.939], [9.412, 6.284, 13.102], [0.326, 8.301, 8.528], [7.928, 9.084, 13.615], [5.387, 7.601, 8.136], [7.51, 8.94, 7.069], [6.06, 10.335, 12.405], [4.692, 6.137, 10.304], [2.685, 3.723, 7.871], [7.8, 0.941, 7.66], [0.932, 4.336, 10.481], [9.202, 10.196, 5.514], [5.073, 0.718, 13.294], [0.176, 9.542, 5.845], [3.38, 6.133, 11.264], [9.549, 5.746, 5.766], [4.441, 0.934, 10.497], [9.693, 7.514, 12.108], [5.148, 8.707, 5.874], [6.307, 1.23, 8.308], [0.181, 9.492, 7.46], [2.586, 9.084, 10.712], [6.825, 3.806, 12.88], [9.592, 8.104, 9.523], [2.914, 7.678, 11.461], [8.473, 5.182, 9.622], [5.132, 10.328, 6.13], [9.004, 4.954, 12.294], [1.743, 5.409, 5.93], [5.978, 4.854, 8.372], [2.212, 5.328, 10.42], [0.517, 6.892, 7.738], [3.382, 1.841, 9.654], [6.826, 3.069, 14.374], [0.481, 6.482, 6.164], [0.49, 7.967, 5.378], [2.345, 2.781, 5.445], [3.814, 0.568, 5.585], [5.852, 7.691, 12.58], [1.647, 8.731, 9.424], [10.096, 5.128, 9.991], [2.765, 4.144, 6.3], [6.256, 7.944, 6.806], [7.877, 3.822, 10.322], [8.305, 3.072, 15.027], [8.501, 5.274, 8.042], [4.292, 1.486, 12.055], [6.557, 0.323, 5.468], [7.849, 10.387, 6.398], [6.838, 8.934, 12.402], [7.628, 8.812, 11.014], [1.267, 0.123, 5.273], [1.03, 2.862, 9.612], [5.297, 0.058, 7.756], [2.272, 2.344, 8.616], [1.971, 1.234, 7.486], [5.749, 4.013, 6.982], [7.004, 6.656, 6.187], [9.236, 8.684, 11.006], [9.75, 2.172, 23.292], [10.331, 4.661, 17.785], [9.09, 2.168, 17.757], [0.309, 5.797, 19.524], [1.399, 1.777, 17.323], [3.352, 3.921, 23.718], [1.91, 7.42, 22.196], [4.5, 5.67, 23.284], [4.901, 3.717, 16.961], [1.832, 7.35, 20.066], [0.511, 3.669, 15.561], [9.748, 5.672, 23.3], [5.75, 5.67, 21.7], [5.792, 0.419, 23.666], [2.848, 0.68, 18.318], [1.942, 6.463, 17.358], [8.6, 7.423, 23.727], [7.652, 5.185, 17.226], [8.604, 0.428, 23.726], [1.668, 9.366, 17.888], [8.601, 3.92, 23.722], [4.499, 9.167, 23.29], [0.566, 9.248, 19.624], [0.5, 9.165, 21.715], [5.954, 1.704, 14.264], [8.191, 3.804, 18.513], [8.876, 5.369, 19.614], [0.543, 3.923, 23.665], [6.085, 7.744, 15.454], [6.92, 0.497, 19.853], [4.34, 8.097, 18.447], [3.028, 9.168, 21.902], [3.829, 2.619, 18.438], [9.489, 10.154, 18.965], [1.617, 3.72, 17.34], [8.279, 2.173, 21.903], [0.544, 0.422, 23.665], [7.165, 7.422, 22.193], [4.127, 0.154, 16.971], [3.352, 7.42, 23.717], [9.751, 9.171, 23.302], [3.259, 6.422, 18.774], [8.278, 9.174, 21.916], [3.024, 5.67, 21.901], [8.03, 0.485, 18.035], [0.506, 2.171, 21.709], [6.423, 2.441, 17.814], [4.427, 0.319, 19.68], [0.498, 5.675, 21.713], [3.03, 2.169, 21.908], [5.793, 3.927, 23.665], [5.496, 2.066, 19.646], [3.352, 0.418, 23.721], [5.728, 9.138, 19.511], [3.135, 3.941, 15.98], [6.917, 7.605, 20.068], [10.132, 7.55, 18.8], [7.166, 0.423, 22.198], [4.092, 10.317, 14.212], [8.277, 5.673, 21.912], [5.792, 7.416, 23.661], [7.906, 8.612, 15.475], [7.163, 3.923, 22.193], [0.886, 8.181, 16.48], [4.499, 2.17, 23.297], [1.761, 0.305, 20.061], [5.753, 2.176, 21.714], [0.324, 9.747, 15.388], [0.542, 7.422, 23.674], [5.753, 9.166, 21.708], [1.914, 3.92, 22.192], [1.915, 0.419, 22.194], [10.13, 1.468, 15.6], [5.873, 6.063, 13.8], [8.159, 6.388, 14.186], [1.823, 4.3, 13.891], [6.982, 9.062, 17.839], [1.975, 9.984, 13.935], [0.199, 5.898, 14.057], [4.728, 5.275, 18.047], [1.029, 1.421, 13.845], [0.34, 1.408, 11.737], [8.298, 0.027, 16.092], [2.01, 4.634, 19.313], [4.351, 8.85, 16.105], [2.49, 8.242, 15.281], [9.304, 5.056, 15.733], [8.067, 7.041, 18.403], [5.874, 4.136, 15.2], [6.91, 3.583, 20.048], [9.895, 10.087, 11.279], [9.343, 7.436, 16.346]]}, "structure_after_r2SCAN": {"cell_angstrom": [10.5, 10.5, 29.0], "elements": "Si O O O O O O Si O Si O O Si O Si Si O O O O O O O Si O Si Si Si O Si O O Si O Si O O O Si Si O O O O O O Si Si O O O O O O Si Si O O O O O Si Si O O O O Si O Si O Si Hf O O Hf O O Hf Hf Hf O O Hf O O Hf O O O O O O Hf Hf O O Hf O O O O O O O O Hf O O Hf O O Hf Hf O O Hf O O O O O O Hf O Hf O O O Hf O O O Hf Hf Hf Hf O O O O O Hf Hf Y Y O Y O Tm O O O Y O O Tm O Tm Tm O O O O", "tags": "11101010101011101001100101010110001111101001011000011100110100110100000121111222111222112121221211121112111222122122121122212111121221212121222211111111111111111111", "positions_angstrom": [[8.1, 3.678, 12.05], [3.817, 9.94, 10.295], [3.453, 5.56, 12.686], [4.388, 4.452, 6.158], [1.764, 10.091, 11.902], [7.135, 4.186, 6.091], [0.872, 3.68, 11.923], [8.097, 5.47, 6.467], [8.777, 2.32, 12.51], [2.338, 1.19, 5.903], [5.91, 1.269, 9.88], [5.652, 2.505, 7.536], [5.784, 6.29, 9.168], [7.253, 6.299, 9.962], [9.172, 6.497, 13.042], [0.326, 8.301, 8.528], [7.69, 9.231, 13.256], [5.387, 7.601, 8.136], [7.51, 8.94, 7.069], [5.796, 10.393, 12.097], [4.593, 6.112, 10.239], [2.685, 3.723, 7.871], [7.8, 0.941, 7.66], [0.871, 4.317, 10.433], [9.202, 10.196, 5.514], [4.874, 0.682, 13.155], [0.176, 9.542, 5.845], [3.266, 6.173, 11.178], [9.549, 5.746, 5.766], [4.398, 0.953, 10.491], [9.42, 7.581, 11.904], [5.148, 8.707, 5.874], [6.307, 1.23, 8.308], [0.181, 9.492, 7.46], [2.462, 9.154, 10.773], [6.63, 3.94, 12.812], [9.496, 8.087, 9.386], [2.814, 7.707, 11.411], [8.434, 5.182, 9.625], [5.132, 10.328, 6.13], [9.011, 4.962, 12.537], [1.743, 5.409, 5.93], [5.978, 4.854, 8.372], [2.116, 5.343, 10.354], [0.517, 6.892, 7.738], [3.398, 1.89, 9.62], [6.338, 3.162, 14.254], [0.481, 6.482, 6.164], [0.49, 7.967, 5.378], [2.345, 2.781, 5.445], [3.814, 0.568, 5.585], [5.665, 7.737, 12.297], [1.553, 8.78, 9.474], [10.035, 5.158, 10.036], [2.765, 4.144, 6.3], [6.256, 7.944, 6.806], [7.92, 3.84, 10.436], [7.722, 3.197, 15.074], [8.501, 5.274, 8.042], [4.087, 1.552, 12.01], [6.557, 0.323, 5.468], [7.849, 10.387, 6.398], [6.604, 9.0, 12.068], [7.417, 8.906, 10.685], [1.267, 0.123, 5.273], [0.986, 2.871, 9.55], [5.297, 0.058, 7.756], [2.272, 2.344, 8.616], [1.971, 1.234, 7.486], [5.749, 4.013, 6.982], [7.004, 6.656, 6.187], [9.028, 8.764, 10.783], [8.717, 2.211, 22.976], [9.523, 4.567, 17.576], [8.212, 2.137, 17.75], [-0.633, 5.748, 19.281], [0.435, 1.861, 17.024], [2.319, 3.96, 23.403], [0.876, 7.459, 21.881], [3.467, 5.708, 22.969], [4.157, 3.8, 16.678], [0.896, 7.364, 19.76], [-0.102, 3.84, 15.277], [8.715, 5.71, 22.985], [4.717, 5.709, 21.384], [4.759, 0.458, 23.35], [1.78, 0.602, 17.899], [1.104, 6.27, 17.127], [7.567, 7.462, 23.412], [6.826, 5.195, 16.912], [7.57, 0.467, 23.411], [0.632, 9.277, 17.541], [7.568, 3.959, 23.406], [3.466, 9.206, 22.975], [-0.429, 9.209, 19.292], [-0.534, 9.204, 21.4], [5.739, 1.679, 14.106], [7.26, 3.782, 18.243], [7.928, 5.306, 19.332], [-0.49, 3.962, 23.349], [5.807, 7.838, 15.244], [5.902, 0.549, 19.626], [3.369, 8.13, 18.189], [1.994, 9.207, 21.587], [2.891, 2.678, 18.012], [8.374, 9.982, 18.762], [0.909, 3.774, 17.136], [7.246, 2.212, 21.587], [-0.49, 0.461, 23.349], [6.132, 7.461, 21.878], [2.699, 0.124, 16.236], [2.319, 7.459, 23.402], [8.718, 9.21, 22.986], [2.384, 6.406, 18.595], [7.245, 9.213, 21.6], [1.991, 5.709, 21.586], [7.115, 0.508, 17.768], [-0.527, 2.21, 21.394], [5.514, 2.397, 17.497], [3.42, 0.344, 19.132], [-0.535, 5.714, 21.398], [1.998, 2.208, 21.593], [4.76, 3.966, 23.35], [4.508, 2.086, 19.323], [2.319, 0.457, 23.406], [4.718, 9.193, 19.274], [2.443, 4.025, 15.697], [5.929, 7.644, 19.727], [9.064, 7.482, 18.834], [6.133, 0.462, 21.883], [4.011, 10.188, 14.061], [7.244, 5.712, 21.596], [4.759, 7.455, 23.345], [7.665, 8.666, 15.091], [6.13, 3.962, 21.878], [0.362, 7.985, 15.981], [3.466, 2.209, 22.982], [0.749, 0.314, 19.7], [4.72, 2.215, 21.399], [-0.32, 9.478, 14.902], [-0.491, 7.461, 23.359], [4.72, 9.205, 21.392], [0.881, 3.958, 21.877], [0.882, 0.458, 21.879], [9.464, 1.582, 15.222], [5.5, 6.2, 13.636], [7.816, 6.605, 13.961], [1.395, 4.601, 13.828], [5.71, 9.366, 17.52], [1.762, 10.111, 14.106], [-0.104, 6.378, 14.143], [3.888, 5.34, 17.786], [0.641, 1.391, 13.847], [0.164, 1.395, 11.745], [7.736, 0.01, 15.906], [1.164, 4.624, 19.162], [4.011, 8.942, 16.007], [2.168, 8.135, 15.149], [8.706, 5.154, 15.619], [7.141, 7.038, 18.128], [5.204, 4.139, 14.909], [5.875, 3.619, 19.706], [9.694, 10.172, 11.021], [8.752, 7.383, 16.27]]}, "notes_on_the_results": {"known_limit": "Where our DFT code holds a lanthanide's 4f shell in the core, it uses pslibrary's PAW files with an added f projector. That projector was set by agreement with VASP, so a repeat in VASP isn't wholly independent. "}, "run_times": ["melt and quench of 2 cells with the learned potential PET-MAD, 64 runs (164 atoms): 2,358 to 5,002 s each on 4 vCPUs (AMD EPYC, Intel Xeon).", "r²SCAN relaxation in our DFT code, 128 runs (164 atoms): 153 to 1,364 s each on 16 vCPUs (AMD EPYC, Intel Xeon).", "HSE06 single point in our DFT code, 4 runs (164 atoms): 832 to 1,126 s each on 16 vCPUs (AMD EPYC, Intel Xeon)."]}